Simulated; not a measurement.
{"material": "MgS/In₀.₅Al₀.₅P on Ge(110)", "family": "junctions between semiconductors of different families", "design": {"substrate": "Ge", "face": "110", "first": "MgS", "second": "In0.5Al0.5P"}, "junction": "MgS/In₀.₅Al₀.₅P on Ge(110)", "substrate": "Ge", "face": "110", "method": "VASP 6.6.1. Each layer is strained to the substrate's lattice and relaxed in r²SCAN+rVV10. Its band edges are HSE06's, plus the shift that spin–orbit coupling gives the valence edge in r²SCAN. A superlattice of the two, relaxed in r²SCAN, lines them up. An alloy's conduction edge is the centre of its lowest unfolded valley. In the second layer, high levels have a lower weight in that centre, which falls to nothing between 1.2 and 1.6 eV above the mean energy of the lower half of the valley's weight. In the second layer, the small cell gives only each valley's mean over its equivalent points, which is split as the same strain splits it in the parent crystals, by their HSE06 runs. A parent with no gap, or with no run under this sign of strain, takes a similar crystal's splitting. An alloy's valence edge comes from the centre of its cell's three top levels, split again by the standard three-band formula, with its parents' calculated splitting under this strain and the cell's own strength of spin–orbit coupling.", "check_against_measurements": {"summary": "Against 14 measured junctions between families, the barrier for holes missed by 0.38 eV on average and by up to 0.75. Ten have germanium or its tin alloy as one side, six of them from one laboratory, and all ten steps came out too large in size. Only two join a III–V to a II–VI, and both came out about 0.2 eV too small. The other two, with silicon and copper chloride, came out 0.6 eV too small, and silicon-rich layers were left out of these rules after that was seen. Ten were measured on (001), where the offset depends on the interface's make-up, and all were calculated on (110). Barriers for electrons missed by 0.34 on average, their changes were no better than predicting none, and the gaps weren't scored.", "properties": {"barrier for holes": {"bar": "missed, with values 0.38 eV off on average against a bar of 0.34, though its error in a change is 0.17 where predicting no change has 0.49", "least_change_taken_as_resolved": "0.65 eV"}}, "failed": {"barrier for electrons": "an error in a change of 0.34 eV, against a bar of 0.17 and 0.33 for predicting no change"}}, "limits": "The atoms are at rest and the interfaces abrupt. Each layer is taken as coherent and uniform, whether or not it could be grown so. This method's gaps are mostly too small, by up to about 0.3 eV in cubic III–V compounds, 0.5 in cubic II–VI ones and 0.9 in ZnO, so it can close a narrow gap that is really open. Real interfaces between families mix and dope each other, which is left out. Against the centre of the top levels in cells of 256 atoms, in r²SCAN without spin–orbit coupling, an alloy's valence edge was mostly within 0.04 eV, but up to 0.12 too low in alloys of very unlike anions, whose highest, partly localised level lay up to 0.18 above it. The small cell also mixes the valleys, so the conduction edge can lie 0.3 eV or more above the cell's lowest level, and is then uncertain by about 0.1. The check against measurements was made without the lower weight of high levels or the parents' splitting of the valleys, so it doesn't test those steps.", "definition": "A barrier is the step in energy that a carrier meets in passing from the first layer into the second, as the mean of the superlattice's two interfaces. For electrons it is the second layer's conduction edge less the first's, and for holes the first layer's valence edge less the second's.", "barriers_eV": {"HSE06": {"electrons": -0.283, "holes": -2.015}, "HSE06 with spin–orbit coupling": {"electrons": -0.283, "holes": -2.013}}, "alignment_as_calculated": "of type I, with both carriers in the second layer, though its smaller barrier is near enough to zero for the method's error to change the type", "first_layer": {"material": "MgS", "cell": "four atoms", "unstrained_a_by_Vegards_law_A": 5.647, "mean_strain_in_plane_percent": 0.05, "strain_along_growth_axis_percent": -0.14, "mean_tensile_stress_in_plane_GPa": -0.1, "mean_bond_lengths_A": {"Mg–S": 2.445}, "band_gap_eV": {"HSE06": 4.556, "HSE06 with spin–orbit coupling": 4.534}, "HSE06_valleys_above_conduction_edge_eV": {"Γ": [0.0], "X": [0.29, 0.29, 0.29], "Δ": [0.49, 0.49, 0.49], "L": [1.71, 1.71, 1.72, 1.72]}, "r2SCAN_splitting_of_top_two_valence_bands_eV": 0.008, "structure_before_relaxing": {"cell_A": [[3.995, 0.0, 0.0], [0.0, 5.65, 0.0], [0.0, 0.0, 3.992]], "symbols": ["Mg", "S", "Mg", "S"], "positions_A": [[0.0, 0.0, 0.998], [0.0, 1.412, 2.994], [1.998, 2.825, 2.994], [1.998, 4.238, 0.998]]}, "structure_after_relaxing": {"cell_A": [[3.995, 0.0, 0.0], [0.0, 5.65, 0.0], [0.0, 0.0, 3.988]], "symbols": ["Mg", "S", "Mg", "S"], "positions_A": [[-0.0, -0.001, 0.997], [0.0, 1.413, 2.991], [1.998, 2.824, 2.991], [1.998, 4.238, 0.997]]}}, "second_layer": {"material": "In0.5Al0.5P", "cell": "one special quasirandom structure of 32 atoms", "unstrained_a_by_Vegards_law_A": 5.674, "mean_strain_in_plane_percent": -0.42, "strain_along_growth_axis_percent": 0.05, "mean_tensile_stress_in_plane_GPa": -0.5, "mean_bond_lengths_A": {"Al–P": 2.375, "In–P": 2.532}, "band_gap_eV": {"HSE06": 2.258, "HSE06 with spin–orbit coupling": 2.237}, "HSE06_valleys_above_conduction_edge_eV": {"X": [0.03, 0.03, 0.0], "Δ": [0.14, 0.14, 0.11], "Γ": [0.38], "L": [0.57, 0.57, 0.5, 0.5]}, "splitting_of_top_two_valence_bands_from_its_parents_under_this_strain_eV": 0.028, "small_cells_own_highest_level_above_the_valence_edge_eV": 0.026, "structure_before_relaxing": {"cell_A": [[7.99, 0.0, 0.0], [0.0, 11.3, 0.0], [0.0, 0.0, 8.045]], "symbols": ["In", "P", "In", "P", "Al", "P", "In", "P", "In", "P", "In", "P", "In", "P", "Al", "P", "Al", "P", "In", "P", "Al", "P", "Al", "P", "In", "P", "Al", "P", "Al", "P", "Al", "P"], "positions_A": [[0.0, 0.0, 1.006], [0.0, 1.412, 3.017], [1.998, 2.825, 3.017], [1.998, 4.238, 1.006], [0.0, 0.0, 5.028], [0.0, 1.412, 7.039], [1.998, 2.825, 7.039], [1.998, 4.238, 5.028], [0.0, 5.65, 1.006], [0.0, 7.062, 3.017], [1.998, 8.475, 3.017], [1.998, 9.888, 1.006], [0.0, 5.65, 5.028], [0.0, 7.062, 7.039], [1.998, 8.475, 7.039], [1.998, 9.888, 5.028], [3.995, 0.0, 1.006], [3.995, 1.412, 3.017], [5.993, 2.825, 3.017], [5.993, 4.238, 1.006], [3.995, 0.0, 5.028], [3.995, 1.412, 7.039], [5.993, 2.825, 7.039], [5.993, 4.238, 5.028], [3.995, 5.65, 1.006], [3.995, 7.062, 3.017], [5.993, 8.475, 3.017], [5.993, 9.888, 1.006], [3.995, 5.65, 5.028], [3.995, 7.062, 7.039], [5.993, 8.475, 7.039], [5.993, 9.888, 5.028]]}, "structure_after_relaxing": {"cell_A": [[7.99, 0.0, 0.0], [0.0, 11.3, 0.0], [0.0, 0.0, 8.029]], "symbols": ["In", "P", "In", "P", "Al", "P", "In", "P", "In", "P", "In", "P", "In", "P", "Al", "P", "Al", "P", "In", "P", "Al", "P", "Al", "P", "In", "P", "Al", "P", "Al", "P", "Al", "P"], "positions_A": [[-0.037, -0.051, 0.966], [0.001, 1.291, 3.117], [2.035, 2.772, 3.049], [1.996, 4.235, 1.006], [-0.033, -0.045, 5.05], [-0.107, 1.407, 6.909], [2.034, 2.773, 6.99], [2.103, 4.351, 5.019], [-0.038, 5.707, 0.966], [-0.106, 7.18, 3.009], [2.035, 8.534, 3.048], [2.104, 9.886, 0.896], [-0.037, 5.707, 5.053], [0.001, 7.293, 7.024], [2.031, 8.535, 6.993], [1.998, 9.998, 5.133], [4.028, -0.057, 0.971], [3.997, 1.179, 3.01], [5.957, 2.774, 3.048], [5.991, 4.12, 0.897], [4.027, -0.051, 5.048], [4.109, 1.294, 7.023], [5.96, 2.773, 6.994], [5.879, 4.235, 5.133], [4.03, 5.708, 0.967], [4.109, 7.064, 3.118], [5.96, 8.523, 3.043], [5.879, 9.773, 1.003], [4.027, 5.703, 5.05], [3.997, 7.176, 6.91], [5.962, 8.529, 6.994], [5.991, 9.885, 5.02]]}}, "superlattice_before_relaxing": {"cell_A": [[7.99, 0.0, 0.0], [0.0, 11.3, 0.0], [0.0, 0.0, 32.008]], "symbols": ["Mg", "S", "Mg", "S", "Mg", "S", "Mg", "S", "Mg", "S", "Mg", "S", "Mg", "S", "Mg", "S", "Mg", "S", "Mg", "S", "Mg", "S", "Mg", "S", "Mg", "S", "Mg", "S", "Mg", "S", "Mg", "S", "Mg", "S", "Mg", "S", "Mg", "S", "Mg", "S", "Mg", "S", "Mg", "S", "Mg", "S", "Mg", "S", "Mg", "S", "Mg", "S", "Mg", "S", "Mg", "S", "Mg", "S", "Mg", "S", "Mg", "S", "Mg", "S", "In", "P", "In", "P", "Al", "P", "In", "P", "In", "P", "In", "P", "In", "P", "Al", "P", "Al", "P", "In", "P", "Al", "P", "Al", "P", "In", "P", "Al", "P", "Al", "P", "Al", "P", "In", "P", "In", "P", "Al", "P", "In", "P", "In", "P", "In", "P", "In", "P", "Al", "P", "Al", "P", "In", "P", "Al", "P", "Al", "P", "In", "P", "Al", "P", "Al", "P", "Al", "P"], "positions_A": [[7.99, 11.299, 0.997], [7.99, 1.413, 2.991], [1.998, 2.824, 2.991], [1.998, 4.238, 0.997], [7.99, 11.299, 4.984], [7.99, 1.413, 6.978], [1.998, 2.824, 6.978], [1.998, 4.238, 4.984], [7.99, 11.299, 8.972], [7.99, 1.413, 10.966], [1.998, 2.824, 10.966], [1.998, 4.238, 8.972], [7.99, 11.299, 12.96], [7.99, 1.413, 14.953], [1.998, 2.824, 14.953], [1.998, 4.238, 12.96], [7.99, 5.649, 0.997], [7.99, 7.063, 2.991], [1.998, 8.474, 2.991], [1.998, 9.888, 0.997], [7.99, 5.649, 4.984], [7.99, 7.063, 6.978], [1.998, 8.474, 6.978], [1.998, 9.888, 4.984], [7.99, 5.649, 8.972], [7.99, 7.063, 10.966], [1.998, 8.474, 10.966], [1.998, 9.888, 8.972], [7.99, 5.649, 12.96], [7.99, 7.063, 14.953], [1.998, 8.474, 14.953], [1.998, 9.888, 12.96], [3.995, 11.299, 0.997], [3.995, 1.413, 2.991], [5.993, 2.824, 2.991], [5.993, 4.238, 0.997], [3.995, 11.299, 4.984], [3.995, 1.413, 6.978], [5.993, 2.824, 6.978], [5.993, 4.238, 4.984], [3.995, 11.299, 8.972], [3.995, 1.413, 10.966], [5.993, 2.824, 10.966], [5.993, 4.238, 8.972], [3.995, 11.299, 12.96], [3.995, 1.413, 14.953], [5.993, 2.824, 14.953], [5.993, 4.238, 12.96], [3.995, 5.649, 0.997], [3.995, 7.063, 2.991], [5.993, 8.474, 2.991], [5.993, 9.888, 0.997], [3.995, 5.649, 4.984], [3.995, 7.063, 6.978], [5.993, 8.474, 6.978], [5.993, 9.888, 4.984], [3.995, 5.649, 8.972], [3.995, 7.063, 10.966], [5.993, 8.474, 10.966], [5.993, 9.888, 8.972], [3.995, 5.649, 12.96], [3.995, 7.063, 14.953], [5.993, 8.474, 14.953], [5.993, 9.888, 12.96], [7.953, 11.249, 16.916], [0.001, 1.291, 19.068], [2.035, 2.772, 18.999], [1.996, 4.235, 16.956], [7.958, 11.255, 21.0], [7.884, 1.407, 22.86], [2.034, 2.773, 22.94], [2.103, 4.351, 20.97], [7.952, 5.707, 16.916], [7.885, 7.18, 18.96], [2.035, 8.534, 18.998], [2.104, 9.886, 16.846], [7.953, 5.707, 21.003], [0.001, 7.293, 22.974], [2.031, 8.535, 22.943], [1.998, 9.998, 21.084], [4.028, 11.243, 16.922], [3.997, 1.179, 18.96], [5.957, 2.774, 18.998], [5.991, 4.12, 16.848], [4.027, 11.249, 20.999], [4.109, 1.294, 22.974], [5.96, 2.773, 22.944], [5.879, 4.235, 21.083], [4.03, 5.708, 16.917], [4.109, 7.064, 19.068], [5.96, 8.523, 18.993], [5.879, 9.773, 16.954], [4.027, 5.703, 21.0], [3.997, 7.176, 22.861], [5.962, 8.529, 22.944], [5.991, 9.885, 20.97], [7.953, 11.249, 24.945], [0.001, 1.291, 27.096], [2.035, 2.772, 27.027], [1.996, 4.235, 24.985], [7.958, 11.255, 29.028], [7.884, 1.407, 30.888], [2.034, 2.773, 30.969], [2.103, 4.351, 28.998], [7.952, 5.707, 24.945], [7.885, 7.18, 26.988], [2.035, 8.534, 27.027], [2.104, 9.886, 24.875], [7.953, 5.707, 29.032], [0.001, 7.293, 31.003], [2.031, 8.535, 30.972], [1.998, 9.998, 29.112], [4.028, 11.243, 24.95], [3.997, 1.179, 26.989], [5.957, 2.774, 27.027], [5.991, 4.12, 24.876], [4.027, 11.249, 29.027], [4.109, 1.294, 31.002], [5.96, 2.773, 30.973], [5.879, 4.235, 29.112], [4.03, 5.708, 24.946], [4.109, 7.064, 27.097], [5.96, 8.523, 27.022], [5.879, 9.773, 24.982], [4.027, 5.703, 29.028], [3.997, 7.176, 30.889], [5.962, 8.529, 30.973], [5.991, 9.885, 28.998]]}, "superlattice_after_relaxing": {"cell_A": [[7.99, 0.0, 0.0], [0.0, 11.3, 0.0], [0.0, 0.0, 32.008]], "symbols": ["Mg", "S", "Mg", "S", "Mg", "S", "Mg", "S", "Mg", "S", "Mg", "S", "Mg", "S", "Mg", "S", "Mg", "S", "Mg", "S", "Mg", "S", "Mg", "S", "Mg", "S", "Mg", "S", "Mg", "S", "Mg", "S", "Mg", "S", "Mg", "S", "Mg", "S", "Mg", "S", "Mg", "S", "Mg", "S", "Mg", "S", "Mg", "S", "Mg", "S", "Mg", "S", "Mg", "S", "Mg", "S", "Mg", "S", "Mg", "S", "Mg", "S", "Mg", "S", "In", "P", "In", "P", "Al", "P", "In", "P", "In", "P", "In", "P", "In", "P", "Al", "P", "Al", "P", "In", "P", "Al", "P", "Al", "P", "In", "P", "Al", "P", "Al", "P", "Al", "P", "In", "P", "In", "P", "Al", "P", "In", "P", "In", "P", "In", "P", "In", "P", "Al", "P", "Al", "P", "In", "P", "Al", "P", "Al", "P", "In", "P", "Al", "P", "Al", "P", "Al", "P"], "positions_A": [[7.975, 11.241, 0.932], [7.991, 1.303, 2.962], [1.995, 2.718, 2.978], [1.998, 4.217, 1.049], [7.991, 11.19, 4.952], [7.989, 1.304, 6.94], [1.999, 2.71, 6.952], [1.998, 4.128, 4.967], [7.989, 11.187, 8.931], [7.99, 1.31, 10.916], [1.999, 2.712, 10.916], [1.999, 4.134, 8.933], [7.99, 11.186, 12.901], [7.988, 1.32, 14.882], [2.007, 2.717, 14.911], [2.004, 4.115, 12.906], [7.983, 5.632, 0.963], [7.981, 6.961, 3.012], [1.997, 8.347, 2.949], [2.007, 9.807, 0.952], [7.988, 5.532, 4.98], [7.988, 6.963, 6.955], [1.999, 8.369, 6.927], [1.999, 9.783, 4.927], [7.989, 5.541, 8.942], [7.99, 6.949, 10.936], [1.998, 8.359, 10.905], [1.999, 9.782, 8.919], [7.991, 5.524, 12.926], [7.983, 7.045, 14.846], [2.012, 8.427, 14.886], [2.0, 9.8, 12.87], [4.007, 11.248, 0.942], [3.993, 1.309, 2.968], [5.993, 2.707, 2.923], [5.987, 4.139, 0.9], [3.994, 11.195, 4.961], [3.996, 1.3, 6.959], [5.991, 2.713, 6.924], [5.991, 4.12, 4.918], [3.997, 11.191, 8.963], [3.997, 1.303, 10.968], [5.992, 2.714, 10.907], [5.991, 4.13, 8.915], [3.996, 11.183, 12.967], [4.008, 1.252, 15.043], [5.992, 2.719, 14.901], [5.988, 4.118, 12.9], [3.997, 5.638, 0.914], [4.002, 6.957, 2.975], [5.991, 8.358, 2.949], [5.981, 9.782, 0.927], [3.996, 5.535, 4.956], [3.997, 6.959, 6.939], [5.991, 8.374, 6.933], [5.99, 9.788, 4.931], [3.997, 5.545, 8.933], [3.996, 6.952, 10.929], [5.993, 8.363, 10.93], [5.992, 9.779, 8.934], [3.996, 5.527, 12.918], [4.001, 7.009, 14.864], [5.976, 8.445, 14.942], [5.992, 9.798, 12.907], [7.975, 11.251, 17.073], [0.004, 1.422, 19.122], [2.038, 2.904, 19.0], [1.997, 4.242, 16.87], [7.958, 11.369, 21.046], [7.883, 1.523, 22.902], [2.033, 2.887, 22.965], [2.102, 4.467, 20.988], [7.971, 5.696, 17.03], [7.891, 7.303, 18.961], [2.041, 8.66, 19.046], [2.111, 9.94, 16.872], [7.953, 5.826, 21.02], [0.0, 7.4, 23.002], [2.028, 8.647, 22.993], [1.997, 10.11, 21.136], [4.003, 11.291, 17.023], [3.99, 1.298, 19.004], [5.952, 2.892, 19.057], [5.994, 4.19, 16.898], [4.026, 11.36, 21.034], [4.109, 1.411, 22.998], [5.961, 2.89, 22.993], [5.878, 4.356, 21.138], [4.015, 5.689, 17.071], [4.106, 7.181, 19.112], [5.959, 8.649, 19.033], [5.869, 9.871, 17.013], [4.024, 5.82, 21.047], [3.996, 7.291, 22.905], [5.964, 8.64, 22.989], [5.993, 9.992, 21.019], [7.956, 11.362, 24.986], [0.005, 1.399, 27.139], [2.037, 2.887, 27.066], [1.996, 4.345, 25.016], [7.956, 11.373, 29.079], [7.87, 1.475, 30.97], [2.013, 2.812, 30.904], [2.1, 4.49, 29.033], [7.953, 5.817, 24.979], [7.887, 7.3, 27.017], [2.038, 8.65, 27.081], [2.105, 9.996, 24.922], [7.951, 5.846, 29.072], [0.001, 7.317, 31.118], [2.008, 8.565, 30.987], [1.997, 10.103, 29.183], [4.026, 11.355, 24.967], [3.995, 1.285, 26.997], [5.958, 2.881, 27.078], [5.991, 4.229, 24.928], [4.029, 11.362, 29.031], [4.115, 1.434, 30.947], [5.974, 2.862, 30.958], [5.885, 4.369, 29.147], [4.03, 5.818, 24.988], [4.111, 7.178, 27.133], [5.962, 8.639, 27.053], [5.879, 9.89, 25.017], [4.03, 5.845, 29.084], [3.995, 7.246, 30.985], [5.984, 8.553, 30.948], [5.995, 9.987, 29.035]]}, "run_times": ["r²SCAN+rVV10 relaxation of a strained layer in VASP, 2 runs (4 to 32 atoms): 58 to 1,144 s each on 16 vCPUs (AMD EPYC, Intel Xeon).", "r²SCAN and HSE06 levels of a strained layer in VASP, 2 runs (4 to 32 atoms): 86 to 879 s each on 16 vCPUs (AMD EPYC, Intel Xeon).", "r²SCAN levels of a strained layer, without and with spin–orbit coupling, in VASP, 2 runs (4 to 32 atoms): 33 to 493 s each on 16 vCPUs (AMD EPYC, Intel Xeon).", "r²SCAN relaxation of the superlattice in VASP (128 atoms): 1,801 s on 60 vCPUs (AMD EPYC)."]}